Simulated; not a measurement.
{"formula": "Mg2GeO4", "space_group": "Fddd", "property": "phonon spectrum", "method": {"name": "harmonic phonons by finite displacements in r²SCAN", "program": "Our DFT code for the forces and phonopy 4.13 for the dynamical matrices, with our own scripts for the force constants, their interpolation and the sums", "known_error": "In our tests of r²SCAN, 11 of 136 crystals with a measured structure had an imaginary mode, and in 7 crystals whose lowest mode was at 20i to 73i cm⁻¹, VASP's lay within 9 cm⁻¹ of it. Those tests had phonopy's usual interpolation, and not this one, which hasn't been tested against measurement. It's least sure for the softest sound waves, which it can make too stiff or too soft, above all in layers, chains or molecules."}, "notes": ["The force constants are from frozen waves at 5 distinct wavevectors, on a superlattice that is at least 11 Å across.", "The LO–TO splitting is from Born charges and ε∞ found by perturbation theory in our DFT code with r²SCAN.", "The optical frequencies at Γ are without the shift of the longitudinal modes.", "The zone's boundary is listed only where a wave doubles the cell.", "A negative frequency is an imaginary one.", "Wavevectors q are in the reciprocal axes of the conventional cell.", "The remaining notes are on the crystal's structure and ground state.", "The gap in r²SCAN is typically 20 to 30% too narrow, by our tests."], "caution": "Some of these results are doubtful; see the notes after them.", "values": {"has_imaginary_modes": true, "most_imaginary_frequency_cm-1": -52, "most_imaginary_at": "Γ", "highest_frequency_cm-1": 842, "optical_frequencies_at_gamma_cm-1": [-52, 69, 88, 154, 155, 157, 170, 190, 193, 197, 234, 244, 253, 263, 273, 280, 294, 297, 308, 358, 368, 423, 450, 459, 459, 472, 480, 496, 513, 537, 547, 709, 730, 733, 768, 783, 783, 798, 801], "highest_longitudinal_frequency_at_gamma_cm-1": 834, "frequencies_at_zone_boundary_cm-1": {"q = (0, 0, 1)": [-16, -16, 80, 80, 128, 128, 161, 161, 164, 164, 222, 222, 243, 243, 270, 270, 281, 281, 311, 311, 320, 320, 355, 355, 383, 383, 397, 397, 462, 462, 545, 545, 580, 580, 723, 723, 784, 784, 796, 796, 810, 810], "q = (1, 0, 0)": [46, 46, 154, 154, 168, 168, 187, 187, 188, 188, 206, 206, 239, 239, 258, 258, 270, 270, 270, 270, 350, 350, 398, 398, 412, 412, 428, 428, 435, 435, 496, 496, 589, 589, 714, 714, 783, 783, 793, 793, 821, 821], "q = (0, 1, 0)": [55, 55, 86, 86, 122, 122, 158, 158, 198, 198, 201, 201, 241, 241, 247, 247, 253, 253, 287, 287, 346, 346, 348, 348, 423, 423, 462, 462, 480, 480, 512, 512, 581, 581, 704, 704, 771, 771, 779, 779, 836, 836], "q = (1/2, 1/2, 1/2)": [77, 103, 116, 124, 126, 137, 141, 154, 154, 168, 177, 219, 229, 243, 248, 263, 275, 290, 299, 312, 317, 339, 355, 360, 397, 423, 433, 450, 487, 490, 502, 518, 550, 585, 714, 727, 741, 776, 788, 796, 800, 840]}, "dispersion_cm-1": {"(ζ, 0, 0)": {"ζ = 0": [0, 0, 0, 69, 88, 141, 154, 155, 157, 190, 193, 197, 234, 238, 244, 253, 263, 273, 280, 297, 308, 358, 368, 414, 423, 450, 459, 459, 478, 480, 496, 513, 537, 547, 730, 733, 768, 783, 783, 798, 799, 801], "ζ = 1/2*": [79, 85, 111, 118, 131, 146, 151, 153, 166, 176, 194, 206, 208, 256, 258, 268, 272, 279, 294, 306, 306, 342, 376, 409, 410, 431, 432, 439, 459, 480, 486, 523, 549, 578, 711, 728, 756, 782, 784, 793, 815, 820], "ζ = 1": [46, 46, 154, 154, 168, 168, 187, 187, 188, 188, 206, 206, 239, 239, 258, 258, 270, 270, 270, 270, 350, 350, 398, 398, 412, 412, 428, 428, 435, 435, 496, 496, 589, 589, 714, 714, 783, 783, 793, 793, 821, 821]}, "(0, ζ, 0)": {"ζ = 0": [-52, 0, 0, 0, 69, 88, 154, 155, 157, 170, 190, 193, 197, 234, 244, 253, 263, 273, 294, 297, 308, 339, 358, 368, 423, 450, 459, 472, 480, 496, 513, 537, 547, 582, 709, 730, 733, 783, 783, 798, 801, 834], "ζ = 1/2*": [-30, 43, 63, 84, 119, 137, 141, 151, 177, 178, 185, 197, 220, 239, 250, 252, 254, 260, 276, 289, 331, 348, 349, 360, 430, 434, 453, 479, 482, 494, 504, 511, 572, 582, 707, 713, 754, 779, 779, 791, 814, 839], "ζ = 1": [55, 55, 86, 86, 122, 122, 158, 158, 198, 198, 201, 201, 241, 241, 247, 247, 253, 253, 287, 287, 346, 346, 348, 348, 423, 423, 462, 462, 480, 480, 512, 512, 581, 581, 704, 704, 771, 771, 779, 779, 836, 836]}, "(0, 0, ζ)": {"ζ = 0": [-52, 0, 0, 0, 69, 88, 154, 155, 157, 170, 190, 197, 203, 244, 253, 256, 263, 273, 280, 294, 297, 308, 358, 373, 423, 450, 459, 459, 472, 480, 496, 537, 547, 600, 709, 733, 768, 783, 783, 798, 801, 831], "ζ = 5/12*": [-63, 32, 60, 79, 95, 106, 133, 154, 159, 185, 211, 213, 218, 219, 259, 262, 270, 276, 283, 296, 306, 318, 349, 372, 405, 434, 438, 444, 451, 483, 508, 547, 561, 594, 713, 730, 772, 786, 789, 795, 801, 827], "ζ = 1/2*": [-63, 38, 72, 75, 100, 125, 131, 152, 159, 184, 211, 216, 216, 232, 261, 262, 269, 279, 286, 297, 309, 323, 346, 372, 398, 428, 429, 435, 452, 480, 515, 549, 564, 592, 714, 729, 773, 787, 791, 794, 801, 826], "ζ = 1": [-16, -16, 80, 80, 128, 128, 161, 161, 164, 164, 222, 222, 243, 243, 270, 270, 281, 281, 311, 311, 320, 320, 355, 355, 383, 383, 397, 397, 462, 462, 545, 545, 580, 580, 723, 723, 784, 784, 796, 796, 810, 810]}}, "density_of_states": {"bin_width_cm-1": 50, "percent_of_modes": [1, 5, 9, 11, 8, 12, 6, 6, 8, 7, 4, 4, 0, 0, 6, 9, 5], "percent_imaginary": 0.2}, "mean_frequency_cm-1": null, "zero_point_energy_meV_per_atom": null, "vibrational_entropy_J_per_K_mol_atoms": null, "isochoric_heat_capacity_J_per_K_mol_atoms": null}, "measured": ["Measured on Mg2GeO4 (Fd-3m): highest zone-centre phonon 777 cm⁻¹ (powder, Raman)."], "structure": {"origin_choice": 2, "cell": {"a": 5.995, "b": 9.602, "c": 10.804}, "sites": [["Mg", "16f", 0.125, 0.4314, 0.125], ["Ge", "8a", 0.125, 0.125, 0.125], ["O", "32h", 0.0343, 0.2529, 0.4572]], "relaxed_in": "r²SCAN", "starting_structure": "a calculated one from the Alexandria database"}, "ground_state": {"method": "r²SCAN", "program": "our DFT code", "energy_above_hull_meV_per_atom": 127, "magnetic_order": "none"}, "notes_on_the_results": {"notes": ["For the interpolation, each force constant, apart from the dipoles' part, which is summed by Ewald's method, is shared among its pair's periodic images, with weights that fall as the seventh power of their distance, and the shares are then adjusted to meet Born and Huang's conditions of rotational invariance and zero stress. That leaves the modes at the superlattice's own wavevectors as they were calculated.", "There are imaginary modes at 2 of the 5 wavevectors that were calculated. The lowest calculated mode is 52i cm⁻¹ at Γ. It has 77% of its kinetic energy on Mg and 14% on O, and moves the atoms mostly along a. Mg moves furthest. So the crystal would distort at 0 K, unless zero-point motion prevents it. Heat can make such a structure stable, which harmonic phonons can't show.", "The sums over the modes don't count as values, since they need every mode to be real. With every imaginary mode, which is 0.2% of all, taken as a real one of the same size, the sums over the zone give a mean frequency of 386 cm⁻¹, a zero-point energy of 71.8 meV per atom, and at 298 K an entropy of 18.6 and a heat capacity of 18.4 J/(K·mol of atoms). The lowest gap in the spectrum runs from 600 to 700 cm⁻¹.", "The dispersion's lines are in the reciprocal axes of the conventional cell, and run from Γ up to the wave that doubles the primitive cell. A point with * is interpolated, which is least sure for the lowest branches, and can make a real mode imaginary, or an imaginary one real. At ζ = 0 the longitudinal modes have their shift for that direction. A mode with * that lies below the lowest calculated one may be the interpolation's own error.", "The remaining notes are on the crystal's structure and ground state.", "The crystal lies 127 meV per atom above another structure of this formula, a measured one (COD 9010486) in space group Fd-3m."]}, "run_times": {"this_property": ["Our DFT code, r²SCAN single point, 52 runs: from 9 s (14 atoms, 4×4×4 k-mesh) to 43 s (28 atoms, 32 k-points) on 4 vCPUs (Intel Xeon), summing to 24 min.", "Our DFT code, r²SCAN DFPT permittivity and Born charges with their ground state (14 atoms, 4×4×4 k-mesh, further k-points of its own for the field's response): 17 s on 16 vCPUs (Intel Xeon).", "phonopy, phonon spectrum and thermal properties from given force constants (14 atoms): 4 s on 4 vCPUs (AMD EPYC).", "phonopy, phonon spectrum and thermal properties from given force constants (14 atoms): 40 s on 1 vCPU (Intel Xeon).", "phonopy, phonon density of states from given force constants (14 atoms): 15 s on 1 vCPU (Intel Xeon).", "phonopy, phonon dispersion from given force constants (14 atoms): 1 s on 1 vCPU (Intel Xeon).", "Together these used 1.7 vCPU-hours."]}}